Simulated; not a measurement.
{"formula": "MgFeRh4Al2", "space_group": "P4/mmm", "property": "magnetic ground state among collinear orders", "method": {"name": "r²SCAN", "program": "dft", "known_error": "On metals of V to Ni other than oxides and halides in our tests, it told rightly whether a magnet has a net moment or is an antiferromagnet in 82 of 96, made strong magnets' net moments 14% too large on average, and gave moments to 13 of 22 that have no magnetic order. Its competing phases and elements may have used one too. Put on one zero, their energies agreed within 0.13 meV per atom in nine of ten, but about one magnetic run in fifty ended in another state."}, "notes": ["The moments are spins alone, and a site's is that within a sphere whose radius is about 0.4 of its atom's shortest bond.", "Moments that are too large can reverse the polarisation's sign, as they do in iron.", "In our tests r²SCAN made most magnetic metals' net moments too large, a few by over half. A weak moment can be several times too large, and even a large one may not be real."], "caution": "Some of these results are doubtful; see the notes after them.", "values": {"magnetic_order": "ferromagnetic", "kind_of_order_is_decided_in_this_method": true, "net_moment_μB_per_formula_unit": 4.48, "magnetisation_T": 0.48, "site_moments_μB": {"Fe": 3.41, "Rh": 0.34}, "spin_polarisation_at_fermi_level_percent": -4, "list_of_orders": [{"order": "parallel spins", "energy_meV_per_magnetic_atom": 0}, {"order": "spins opposed in none of the Fe–Fe pairs at 4.24 Å and 1/6 at 6.00 Å", "energy_meV_per_magnetic_atom": 38}, {"order": "spins opposed in none of the Fe–Fe pairs at 4.24 Å and 1/3 at 6.00 Å", "energy_meV_per_magnetic_atom": 63}, {"order": "spins opposed in all of the Fe–Fe pairs at 4.24 Å and none at 6.00 Å", "energy_meV_per_magnetic_atom": 134}]}, "structure": {"cell": {"a": 4.24, "c": 6.012}, "sites": [["Mg", "1a", 0, 0, 0], ["Fe", "1d", 0.5, 0.5, 0.5], ["Rh", "4i", 0, 0.5, 0.2563], ["Al", "1b", 0, 0, 0.5], ["Al", "1c", 0.5, 0.5, 0]], "relaxed_in": "r²SCAN", "starting_structure": "a calculated one from the Open Quantum Materials Database"}, "ground_state": {"method": "r²SCAN", "program": "dft", "energy_above_hull_meV_per_atom": 0}, "notes_on_the_results": {"notes": ["By their coarse meshes of k-points, the list's energies can be several meV off.", "The polarisation is averaged over about 0.1 eV, and is negative since it favours the minority spin.", "This is the lowest state found from nine collinear starts. The list's distances and energies, per Fe, are from rougher runs with fewer k-points, on the structure relaxed from parallel spins. With the two compared states relaxed and with the full k-points, the best other state of short period (spins opposed in none of the pairs at 4.24 Å and 1/3 at 6.00 Å) lies 69 meV per Fe higher. An order that turns over less often, as with two layers up and two down, or unevenly, as with one spin in four, lies closer to parallel spins, at +38 meV per Fe in the rougher runs, but isn't counted as the best other state. The list leaves out further states, from +165 up."]}}